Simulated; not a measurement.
{"formula": "Ba5Rh", "space_group": "Pmma", "property": "orbital make-up of the electronic states", "method": {"name": "r²SCAN, with Löwdin's projections of the states", "program": "our DFT code", "known_error": "In our tests on 61 crystals, our DFT code and VASP agreed within 0.05 eV on a centre and 1 point on a share nine times in ten, but another choice of orbitals often changes a share by 10 to 60% of itself, and typically moves a centre by 0.1 eV, or by 0.3 for an early metal's d and 0.7 for a metal's p."}, "notes": ["Our DFT code projects the states on free atoms' orbitals, made orthogonal by Löwdin's method, and our own script averages over energy, so counts and shares are approximate.", "A shell's centre is the mean energy of the middle 80% of its filled states, over all its element's atoms, and its marks are the means around their 10% and 90% points. Its count includes its share of the bonds, so a formally empty shell has one too.", "Energies are from the Fermi level, and states are counted down to −12 eV, or −17 for Ba 5p. A shell may have gaps between its marks, so its centre is a mean and needn't be a level. Weight in a distant band can pull a mark far out, and the centre too.", "Densities of states are of both spins, and are converged to about 5%, except beside narrow peaks and in dips. Those at the Fermi level are averaged over about 0.1 eV, so beside a steep edge they take in its tail.", "The rest of the states lies in shells that aren't named, such as most elements' outer s, or in no orbital, as between the atoms. Most metals' empty p shells aren't projected on, so their neighbours' counts and shares take in part of that weight.", "The empty d shell of Ba is projected on for the shares, and not for the counts.", "The d shell of Ba is wide enough to take in part of the neighbours' states, so its weight at the Fermi level can be too high.", "These states are calculated without spin–orbit coupling, which would split Ba 5p.", "The remaining notes are on the crystal's structure and ground state.", "r²SCAN can give a metal moments that are too large, or that the real one lacks, and can choose the wrong order."], "caution": "The crystal's structure or ground state is in some doubt; see the notes after the results.", "structure": {"cell": {"a": 12.42, "b": 4.587, "c": 10.715}, "sites": [["Ba", "2a", 0, 0, 0], ["Ba", "2e", 0.25, 0, 0.3738], ["Ba", "2f", 0.25, 0.5, 0.0245], ["Ba", "4j", 0.094, 0.5, 0.6931], ["Rh", "2e", 0.25, 0, 0.8376]], "relaxed_in": "r²SCAN", "starting_structure": "a calculated one from the Alexandria database"}, "values": {"filled_shells": {"Ba 5p": {"electrons_per_atom": 6.0, "centre_eV": -14.42, "lower_mark_eV": -14.9, "upper_mark_eV": -13.9}, "Rh 4d": {"electrons_per_atom": 9.1, "centre_eV": -1.63, "lower_mark_eV": -1.9, "upper_mark_eV": -1.3}}, "states_at_the_fermi_level_per_eV_per_atom": 0.77, "mean_states_per_eV_per_atom_in_ranges_from_the_fermi_level": {"−1.5 to 0 eV": 1.0, "−0.3 to 0 eV": 1.0, "0 to 0.3 eV": 0.89, "0 to 1.5 eV": 1.48}, "shares_at_the_fermi_level_percent": {"Ba 5d": 76, "Rh 4d": 5, "the rest": 19}, "states_at_the_fermi_level_per_eV_per_atom_of_its_element": {"Ba 5d": 0.71, "Rh 4d": 0.22}}, "ground_state": {"method": "r²SCAN", "program": "our DFT code", "energy_above_hull_meV_per_atom": 92, "magnetic_order": "ferrimagnetic"}, "notes_on_the_results": {"notes": ["Within 1.5 eV of the Fermi level the density of states, per eV and atom and averaged over about 0.1 eV, is highest (3.50) at the lower end of that range. Within 1.5 eV of the Fermi level it is lowest (0.56) at −1.10 eV.", "The remaining notes are on the crystal's structure and ground state.", "Another structure of this formula, one built by analogy with a form of Ca₅Rh, in space group Pnma, lies 6 meV per atom below the crystal.", "In its magnetic order, a distortion strains the crystal by up to 0.3% and shifts atoms by up to 0.04 Å, which is averaged out in the structure that is given."]}, "run_times": {"this_property": ["Our DFT code, r²SCAN single point with density of states, with its SCF unconverged, 2 runs (24 atoms, 72 k-points, 224-point k-mesh for the density of states, spin-polarised): 21 to 22 min each on 16 vCPUs (Intel Xeon).", "Our DFT code, r²SCAN single point with density of states, 2 runs (24 atoms, 72 k-points, 224-point k-mesh for the density of states, spin-polarised): 32 to 37 min each on 32 vCPUs (Intel Xeon).", "Together these used 48 vCPU-hours.", "Of these, the runs added for the analysis of the shells (methods run: r²SCAN) used 22 vCPU-hours.", "Of these, the runs added for the analysis of the Fermi level (methods run: r²SCAN) used 26 vCPU-hours.", "A calculation may also rest on runs that weren't added for it."]}}